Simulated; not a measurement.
{"material": "amorphous SiO₂/largely crystalline HfO₂ with an oxide layer of 75% Ge and 25% Ce", "family": "dipole layers between amorphous silica and largely crystalline hafnia", "design": {"dopant": "Ge", "codopant": "Ce", "share": 25}, "added_cations_1e14_per_cm2": {"Ce": 1.81, "Ge": 5.44}, "method": "Learned potentials made this structure. NEP89 quenched the two films, and PET-MAD relaxed them, and then, with every mass set to 25 u, melted the middle of the stack at 5000 K, held it at 3200 K for 4.5 ps, cooled it to 1400 K in 9 ps and then to 100 K, and relaxed it. r²SCAN at 500 eV (PAW, Γ point, dipole correction) then relaxed it for up to 12 steps, towards 0.12 eV/Å. Atoms tagged 0 stayed where the potentials put them, and those tagged 2 moved as one body. The undoped stacks' and crystalline oxides' values were calculated beforehand in the DFT code, with the same PAW files. A threshold shift is the vacuum step of a blank, which is the same stack with a layer of HfO₂, less this stack's.", "check_against_measurements": "This method missed its check: for six elements, differences between mean shifts were 0.32 V off, where 0.25 was allowed and predicting no change gives 0.44. That supports a large change's direction, and not its size. The other quantities are unchecked. No measured shift was compared for Ce. No measured shift was compared for Ge.", "limits": "There is no silicon channel, gate metal or fixed charge, and the layer was put at the interface by hand. The potentials have no explicit long-range electrostatics. PET-MAD's energies favour large dipoles more than r²SCAN's do, so it probably exaggerates differences between layers. The slab's free faces can set its gap. The melt's height is fixed by an assumed volume for each oxide, which the added thickness mostly repeats.", "note": "This is one small glass. Its step scatters from glass to glass by 0.6 to 1.2 V, depending on the layer, so only the mean of many is a prediction. A state's shares are as the DFT code divides it among the atoms, and another division would give other shares.", "zero_of_the_shifts": "The blank only adds HfO₂ to HfO₂, which should shift nothing, yet its vacuum step lies 0.26 ± 0.05 V from that of the stack with no layer, for an unknown cause. So the zero of these shifts is unsure by about that much, and those from the blank were mostly more negative than the measured ones.", "threshold_shift_of_all_cells_V": {"mean": -0.281, "standard_error": 0.07, "cells": 121, "mean_from_the_stack_with_no_layer": -0.006}, "r2SCAN": {"vacuum_step_hafnia_less_silica_eV": -1.087, "slab_gap_eV": 1.097, "highest_filled_state_shares": {"O": 0.95, "Si": 0.0, "Hf": 0.04, "Ce": 0.0, "Ge": 0.0}, "lowest_empty_state_shares": {"O": 0.03, "Si": 0.0, "Hf": 0.0, "Ce": 0.97, "Ge": 0.0}, "threshold_shift_V": -0.819, "largest_force_left_eV_per_angstrom": 0.104, "dopants": {"Ce": {"effective_coordination_number": 4.26, "oxygen_bond_angstrom": 2.183, "share_of_its_oxygens_on_Si": 0.5, "share_of_its_oxygens_on_Hf": 0.4}, "Ge": {"effective_coordination_number": 3.97, "oxygen_bond_angstrom": 1.76, "share_of_its_oxygens_on_Si": 0.33, "share_of_its_oxygens_on_Hf": 0.43}}, "Si_O_Si_bridges": 41, "oxygens_on_one_Si": 14, "O_O_bonds": 0}, "structure_from_the_learned_potentials": {"cell_angstrom": [10.5, 10.5, 29.0], "elements": "O O O O O Si O Si O O O O Si O Si O Si O Si O O O O Si O Si Si Si O Si O O O Si O Si Si O Si Si O O Si O O Si O Si O O O O O O O Si Si O O O O Si O O O O O O Si O O Si O Hf O O O O Hf Hf O O Hf O O Hf O O Hf O Hf O O O O O Hf O Hf O O O O O O O Hf O O O Hf Hf Hf O O Hf O Hf Hf O O O Hf Hf Hf O O O O O O Hf Hf Hf O O Hf O O O O O O Hf Ce O Ge O O O O O O Ce O O Ge O O O O Ge O O Ge O Ge Ge", "tags": "000101110101011001100000000101101110000000101101110011000101111110111101122221211211221121212222121122221221211221121212221111222112111211111212111111111111111111111111", "positions_angstrom": [[1.98, 3.914, 7.776], [7.871, 2.614, 7.893], [5.545, 5.747, 6.398], [5.441, 8.221, 10.309], [4.013, 0.08, 5.817], [2.921, 0.866, 11.978], [3.201, 6.562, 10.143], [8.9, 7.9, 11.657], [9.98, 6.447, 5.016], [7.272, 5.232, 12.367], [4.756, 4.007, 8.165], [6.952, 0.423, 11.577], [0.583, 4.335, 8.505], [7.237, 9.881, 9.222], [3.845, 7.935, 10.643], [0.914, 9.46, 8.755], [7.845, 2.907, 6.278], [8.128, 6.855, 10.629], [2.191, 10.285, 9.332], [8.814, 4.104, 5.757], [8.344, 1.584, 5.443], [6.611, 7.559, 8.075], [1.002, 4.284, 5.362], [5.262, 9.753, 6.434], [1.362, 9.98, 6.241], [8.335, 0.04, 5.965], [10.143, 5.045, 5.856], [6.238, 5.241, 13.601], [5.351, 8.254, 5.81], [10.366, 8.145, 16.556], [4.8, 4.636, 13.127], [2.798, 0.661, 8.069], [10.243, 7.281, 12.182], [8.079, 0.015, 10.436], [0.955, 9.303, 16.557], [9.176, 7.733, 5.654], [5.084, 4.227, 6.596], [10.095, 8.07, 6.951], [2.203, 3.553, 6.188], [0.196, 9.522, 7.306], [6.27, 3.27, 6.028], [4.989, 9.603, 8.021], [5.723, 1.491, 11.501], [9.394, 0.018, 7.22], [8.747, 1.428, 10.084], [5.009, 3.984, 9.746], [2.123, 1.965, 5.883], [2.44, 5.236, 10.732], [9.085, 9.369, 10.933], [6.023, 5.209, 10.083], [6.756, 10.362, 6.305], [8.835, 9.25, 5.036], [2.098, 5.338, 12.282], [2.89, 2.432, 12.429], [10.26, 2.956, 8.678], [2.582, 0.539, 6.47], [6.294, 7.138, 6.527], [3.118, 9.104, 9.853], [7.734, 7.048, 5.846], [3.564, 4.078, 10.434], [8.376, 4.129, 10.123], [7.49, 5.358, 10.768], [7.035, 1.797, 18.361], [5.69, 6.739, 14.088], [1.923, 0.666, 10.7], [10.331, 5.324, 7.458], [5.732, 2.598, 10.318], [1.052, 5.008, 9.89], [8.755, 2.8, 9.234], [4.431, 0.496, 11.367], [3.7, 4.014, 5.779], [6.074, 8.809, 8.937], [8.553, 5.056, 16.924], [1.682, 7.354, 22.457], [5.179, 0.67, 23.984], [10.431, 0.984, 22.158], [5.178, 3.478, 23.922], [1.518, 7.582, 20.388], [8.682, 2.103, 22.452], [5.122, 0.6, 17.98], [9.834, 7.989, 18.106], [1.679, 0.671, 23.979], [3.616, 3.404, 19.801], [9.479, 0.122, 14.171], [5.183, 8.731, 23.93], [5.182, 7.355, 22.461], [0.502, 6.672, 16.342], [8.715, 2.212, 20.391], [3.432, 10.019, 23.556], [1.498, 9.986, 19.456], [10.433, 10.021, 23.554], [5.136, 7.746, 20.236], [3.431, 0.985, 22.164], [8.682, 5.918, 23.982], [5.177, 5.917, 23.984], [6.935, 8.763, 21.979], [2.353, 9.724, 15.181], [10.431, 6.237, 22.162], [2.667, 2.261, 16.473], [8.734, 10.124, 19.557], [1.68, 5.917, 23.977], [3.431, 6.238, 22.162], [1.678, 3.478, 23.917], [6.931, 6.238, 22.169], [1.146, 1.204, 15.536], [3.425, 3.507, 21.967], [10.429, 4.767, 23.546], [3.257, 7.541, 18.176], [10.431, 8.758, 21.976], [8.501, 4.631, 19.787], [10.364, 3.481, 19.761], [3.427, 4.768, 23.548], [5.18, 2.103, 22.455], [0.318, 5.281, 18.833], [4.248, 10.386, 19.483], [6.932, 10.021, 23.56], [5.225, 2.258, 20.4], [1.68, 2.102, 22.448], [7.04, 8.64, 19.734], [1.684, 8.729, 23.925], [8.68, 3.479, 23.92], [10.426, 3.509, 21.963], [1.901, 5.737, 17.486], [4.977, 6.359, 18.65], [10.466, 8.899, 19.89], [10.016, 2.198, 18.276], [6.929, 3.512, 21.969], [6.931, 0.988, 22.17], [8.683, 8.73, 23.934], [7.005, 6.967, 18.611], [3.845, 8.054, 12.247], [6.929, 4.768, 23.553], [6.961, 3.255, 19.885], [3.092, 8.8, 19.766], [8.759, 7.558, 20.346], [8.686, 0.672, 23.981], [8.873, 6.112, 18.525], [1.726, 2.734, 20.225], [9.772, 5.078, 14.269], [1.46, 8.288, 14.172], [3.661, 0.344, 16.523], [3.44, 8.761, 21.974], [5.265, 6.193, 16.723], [8.682, 7.357, 22.462], [5.369, 9.107, 13.24], [8.99, 0.264, 16.847], [8.36, 9.3, 14.418], [3.931, 2.416, 18.072], [2.914, 0.011, 13.353], [6.71, 9.797, 14.714], [3.217, 5.162, 18.971], [6.431, 9.63, 18.152], [9.024, 2.639, 15.381], [0.919, 6.356, 13.799], [3.801, 2.921, 15.079], [5.619, 2.087, 13.0], [9.858, 1.147, 15.588], [4.093, 8.539, 15.116], [2.856, 5.986, 15.485], [1.707, 3.875, 16.979], [6.964, 4.439, 14.786], [4.19, 3.053, 13.43], [5.568, 4.628, 19.489], [7.902, 8.346, 12.936], [4.381, 6.81, 15.392], [9.115, 8.163, 15.503], [8.691, 1.034, 18.448], [8.647, 4.344, 15.346]]}, "structure_after_r2SCAN": {"cell_angstrom": [10.5, 10.5, 29.0], "elements": "O O O O O Si O Si O O O O Si O Si O Si O Si O O O O Si O Si Si Si O Si O O O Si O Si Si O Si Si O O Si O O Si O Si O O O O O O O Si Si O O O O Si O O O O O O Si O O Si O Hf O O O O Hf Hf O O Hf O O Hf O O Hf O Hf O O O O O Hf O Hf O O O O O O O Hf O O O Hf Hf Hf O O Hf O Hf Hf O O O Hf Hf Hf O O O O O O Hf Hf Hf O O Hf O O O O O O Hf Ce O Ge O O O O O O Ce O O Ge O O O O Ge O O Ge O Ge Ge", "tags": "000101110101011001100000000101101110000000101101110011000101111110111101122221211211221121212222121122221221211221121212221111222112111211111212111111111111111111111111", "positions_angstrom": [[1.98, 3.914, 7.776], [7.871, 2.614, 7.893], [5.545, 5.747, 6.398], [5.418, 8.194, 10.301], [4.013, 0.08, 5.817], [2.879, 0.821, 12.0], [3.177, 6.526, 10.095], [8.812, 7.87, 11.643], [9.98, 6.447, 5.016], [7.209, 5.258, 12.364], [4.756, 4.007, 8.165], [6.931, 0.416, 11.583], [0.583, 4.335, 8.505], [7.227, 9.869, 9.237], [3.819, 7.897, 10.589], [0.914, 9.46, 8.755], [7.845, 2.907, 6.278], [8.06, 6.843, 10.586], [2.191, 10.278, 9.324], [8.814, 4.104, 5.757], [8.344, 1.584, 5.443], [6.611, 7.559, 8.075], [1.002, 4.284, 5.362], [5.262, 9.753, 6.434], [1.362, 9.98, 6.241], [8.335, 0.04, 5.965], [10.143, 5.045, 5.856], [6.142, 5.218, 13.569], [5.351, 8.254, 5.81], [10.16, 8.04, 16.53], [4.729, 4.596, 13.045], [2.798, 0.661, 8.069], [10.119, 7.205, 12.196], [8.061, 0.01, 10.454], [0.733, 9.216, 16.528], [9.176, 7.733, 5.654], [5.084, 4.227, 6.596], [10.095, 8.07, 6.951], [2.203, 3.553, 6.188], [0.196, 9.522, 7.306], [6.27, 3.27, 6.028], [4.989, 9.603, 8.021], [5.686, 1.458, 11.524], [9.394, 0.018, 7.22], [8.738, 1.416, 10.079], [4.966, 3.945, 9.75], [2.123, 1.965, 5.883], [2.414, 5.215, 10.728], [9.05, 9.353, 10.964], [5.977, 5.168, 10.096], [6.756, 10.362, 6.305], [8.835, 9.25, 5.036], [2.074, 5.332, 12.272], [2.854, 2.385, 12.439], [10.26, 2.956, 8.678], [2.582, 0.539, 6.47], [6.294, 7.138, 6.527], [3.122, 9.083, 9.805], [7.734, 7.048, 5.846], [3.512, 4.042, 10.419], [8.346, 4.112, 10.135], [7.444, 5.341, 10.763], [6.773, 1.682, 18.32], [5.555, 6.689, 14.09], [1.915, 0.627, 10.702], [10.331, 5.324, 7.458], [5.662, 2.547, 10.326], [1.022, 5.0, 9.896], [8.753, 2.794, 9.237], [4.406, 0.433, 11.433], [3.7, 4.014, 5.779], [6.067, 8.802, 8.94], [8.366, 4.98, 16.874], [1.388, 7.213, 22.431], [4.885, 0.53, 23.958], [10.137, 0.844, 22.132], [4.884, 3.337, 23.896], [1.228, 7.432, 20.352], [8.388, 1.963, 22.426], [4.86, 0.502, 17.998], [9.611, 7.851, 18.069], [1.385, 0.531, 23.954], [3.335, 3.271, 19.783], [9.316, 0.043, 14.151], [4.889, 8.59, 23.905], [4.889, 7.214, 22.435], [0.326, 6.591, 16.276], [8.423, 2.076, 20.362], [3.138, 9.879, 23.53], [1.221, 9.851, 19.456], [10.139, 9.881, 23.528], [4.85, 7.598, 20.215], [3.137, 0.845, 22.138], [8.388, 5.778, 23.956], [4.883, 5.777, 23.958], [6.642, 8.622, 21.953], [2.146, 9.638, 15.165], [10.137, 6.097, 22.136], [2.508, 2.189, 16.38], [8.464, 9.995, 19.517], [1.386, 5.777, 23.952], [3.137, 6.098, 22.136], [1.384, 3.338, 23.891], [6.637, 6.098, 22.143], [0.963, 1.113, 15.496], [3.131, 3.367, 21.941], [10.135, 4.626, 23.521], [3.007, 7.404, 18.153], [10.137, 8.618, 21.95], [8.219, 4.498, 19.739], [10.08, 3.344, 19.74], [3.134, 4.627, 23.522], [4.886, 1.963, 22.429], [0.056, 5.123, 18.779], [3.954, 10.24, 19.454], [6.639, 9.88, 23.534], [4.946, 2.1, 20.356], [1.386, 1.962, 22.422], [6.757, 8.504, 19.71], [1.391, 8.588, 23.9], [8.386, 3.339, 23.895], [10.132, 3.368, 21.938], [1.632, 5.592, 17.461], [4.712, 6.221, 18.629], [10.19, 8.766, 19.873], [9.743, 2.07, 18.253], [6.636, 3.372, 21.943], [6.638, 0.848, 22.145], [8.389, 8.59, 23.908], [6.735, 6.843, 18.592], [3.763, 8.003, 12.2], [6.636, 4.628, 23.527], [6.677, 3.128, 19.865], [2.81, 8.657, 19.751], [8.486, 7.426, 20.316], [8.392, 0.531, 23.956], [8.605, 5.994, 18.507], [1.44, 2.614, 20.193], [9.631, 4.952, 14.234], [1.297, 8.234, 14.134], [3.474, 0.257, 16.472], [3.146, 8.621, 21.948], [5.045, 6.073, 16.702], [8.389, 7.217, 22.436], [5.208, 9.036, 13.268], [8.766, 0.15, 16.803], [8.214, 9.217, 14.386], [3.652, 2.308, 18.044], [2.839, -0.051, 13.362], [6.555, 9.719, 14.695], [2.949, 5.012, 18.913], [6.159, 9.52, 18.152], [8.81, 2.53, 15.361], [0.793, 6.248, 13.789], [3.75, 2.888, 15.083], [5.581, 2.059, 13.02], [9.673, 1.058, 15.584], [3.92, 8.444, 15.091], [2.673, 5.891, 15.413], [1.476, 3.772, 16.827], [6.816, 4.369, 14.744], [4.148, 3.022, 13.435], [5.273, 4.498, 19.502], [7.763, 8.299, 12.892], [4.198, 6.707, 15.36], [8.908, 8.061, 15.476], [8.418, 0.901, 18.403], [8.494, 4.246, 15.31]]}, "run_times": ["melt and quench of 2 cells with the learned potential PET-MAD, 64 runs (168 atoms): 2,099 to 6,248 s each on 4 vCPUs (AMD EPYC, Intel Xeon).", "r²SCAN relaxation, 127 runs (168 atoms): 336 to 10,335 s each on 16 vCPUs (AMD EPYC, Intel Xeon).", "HSE06 single point, 4 runs (168 atoms): 605 to 1,280 s each on 16 vCPUs (AMD EPYC, Intel Xeon)."]}